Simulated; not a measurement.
{"property": "capture of carriers at a defect's level", "host": "4H-SiC", "formula": "SiC", "space_group": "P6_3mc", "defect": "S on a site of Si", "symbol": "S_Si", "level": "(+1/0)", "lies_on": "the quasi-cubic site of Si", "series": ["Capture at the levels of S_Si in 4H-SiC", "Capture at the (+1/0) level of S_Si in 4H-SiC, alone and with a neighbouring defect", "Capture at the (+1/0) level of defects on a site of Si in 4H-SiC", "Capture at the (+1/0) level of S on a group-IV site, in several hosts"], "method": "Every value is calculated by DFT, and not measured, in our plane-wave PAW DFT code. Each is under its method's name: the screened hybrid HSE06; DD-r²SCAN, which is r²SCAN with a share of 1/ε∞ = 0.151 of unscreened exact exchange; the middle-range hybrid HISS; or plain r²SCAN, whose gap is too narrow. The cell has 160 sites, on r²SCAN's lattice, with a shifted 2×2×2 k-mesh and smooth cutoffs centred on 390 eV (HSE06, DD-r²SCAN, HISS and r²SCAN). Each charge's start came from a search of many sites, shapes and spins in r²SCAN and HSE06. HSE06 relaxed those starts. To find two states that a downhill path joins, one charge's structure is then given the other charge and relaxed. Each method relaxed both states at those spins, and followed each along the line through the minima, with closed shells kept unpolarised. Lower electronic states were searched for at both minima's structures, and not at the other points. The points take a looser SCF tolerance than the default, which moved a test's energy by under 0.2 meV. Where the carrier leaves its orbital on the defect, the difference of the two curves is extended as a straight line. Levels have Kumagai and Oba's correction (Phys. Rev. B 89, 195205), and count from that method's own band edges. The ions beyond the cell are added, as a second vibration that a point charge displaces, to the relaxation energies, Huang–Rhys factors, light, barriers and cross-sections. Cross-sections follow Alkauskas, Yan and Van de Walle (Phys. Rev. B 90, 075202), on each method's anharmonic curves. All take HSE06's electron–phonon coupling with the bands within 26 meV of the edge, uncorrected for the cell's charge, and a point charge's Sommerfeld factor at HSE06's harmonic mean mass. That analysis is by our own code. There is no spin–orbit coupling, dispersion term, vibrational entropy or narrowing of the gap by vibrations.", "lab_check": {"result": "This kind missed most of the marks that were set before it was compared with measurements. Only its levels passed. The figures are HSE06's, mostly for Si, Ge and GaN, and no gate oxide or silicon nitride was checked.", "levels": "Passed in HSE06 and DD-r²SCAN, and missed in the other two. 55 of 57 were found, and missed by 0.13 eV on average (10% of the gap), and by up to 0.67. DD-r²SCAN's missed by 0.13, HISS's by 0.18 and r²SCAN's by 0.28. Differences within a host missed by 0.14 eV, which is 90% of their mean size, though those over 0.2 eV had the right sign in 93% of pairs. The only three in oxides (Ga₂O₃ and ZnO) were all about 0.4 eV too shallow (34 to 71% of their depth). HSE06's gaps of GaN and AlN are 8% too narrow, and the other hybrids' 5 to 16% too wide. Oxides' gaps may be further off.", "relaxation_energies": "Missed. 20 were too large by 0.17 eV on average (53% of the measured mean), as an offset and not a factor, and the other hybrids' were larger still. In GaN about 0.07 eV of that comes from how the measured ones are defined. Changes within a host were good to 28%, and those over 0.1 eV had the right sign in 96% of pairs. Ten phonon energies were 37% too low, largely as they leave out the ions beyond the cell.", "light": "Missed. All 16 energies were too low, by 0.45 eV on average (17%; DD-r²SCAN's missed by 12% and HISS's by 11%) and by up to 1.3 in ZnO, though changes over 0.2 eV within a host all had the right sign. Ten widths in GaN were within 11% on average, but their order was unreliable.", "cross_sections": "Missed badly. 30 of 44 got a value. The 16 that release under three times their relaxation energy were off by a median factor of 10, and by up to 10⁵. The other 14 were off by a median factor of about 6,000, and by up to 10¹⁰ or more, nearly all too low, as were all 7 at attractive centres.", "barriers": "Missed. The cross-sections' own had a value for only 11, which missed by 0.02 eV on average, or as much as their size. Of the 16 classical barriers on the curves, 8 were under 0.1 eV, and the rest were 0.12 to 2.3 eV. So a high barrier or a small cross-section here doesn't show that the real capture is slow."}, "known_error": "A random sample, of 69 levels of 25 defects, was repeated in HSE06 in a cell about twice as large, at one k-point. In gaps over 2 eV the levels moved by 0.3% of the gap on average, the relaxation energies by 1.5% of their mean and the barriers by 5% of theirs. In narrower gaps those were 1.3%, 7% and 27%, the last mostly in a few cases. Cross-sections typically moved under twofold, but at worst by over 10⁵ (in Ge). By the later, fuller set of those repeats, about one in nine distances between the minima, and one in seven Huang–Rhys factors, moved by 10% or more. Searching 26 crossings in all coordinates changed their barriers by about 20% of their mean, and lowered 5 by over 0.1 eV. In a small cell, VASP's HSE06 repeated 172 sums of the two relaxation energies to 0.3% of their mean in the wider gaps, and to 0.5% in the narrower. In one more it ended in another electronic state, and was 55% higher. A barrier that rests on an extended curve is rough. Searching 47 defects again, with three times the random moves, found a state that was over 0.1 eV lower at 5 of their 154 stable charges (3%), all in oxides.", "definitions": "Q is the mass-weighted distance along the straight line from the higher charge's minimum (x = 0) to the lower's (x = 1). A charge's relaxation energy is its energy at the other's structure above its own minimum. Its phonon energy is from the cell's curvature along Q about that minimum, and its Huang–Rhys factor counts the phonons in its relaxation. A barrier on the curves is the least classical energy at which the two states meet, with the carrier at its band's edge. Tunnelling or a crossing off the line can make a real activation energy far lower, and a repulsive centre's field adds to it. Marcus's is (released − λ)²/4λ, for the mean relaxation energy λ, where the two are within twofold. A capture is inverted if it releases more than the final charge's relaxation energy. Light's energies are vertical ones, between the level and that band's edge. They're given where they lie in the gap and both charges keep the carrier on the defect, and don't show that it glows. A width is at half height, for a Gaussian. It takes one vibration along the line for all those in the cell, and so is narrower than they would give wherever soft and stiff ones both take part. A cross-section is for direct capture by many phonons alone, into one final structure, and is the coefficient over √(3kT/m), with the density-of-states mass. It leaves out capture through excited or hydrogen-like states, other vibrations, Auger capture and light, so a real one can be far larger. The carrier is taken to be in its band, though many oxides trap holes by themselves. A host's atom between the sites, with an empty site beside it, has sometimes just swung aside by about 1 Å, with its bonds whole. A small v is a vacancy.", "notes_with_values_in_HSE06_unless_they_name_another_method": ["Some of these results are doubtful; see the notes after them."], "band_gap_eV": {"HSE06": 3.14, "DD-r²SCAN": 3.5, "HISS": 3.68, "r²SCAN": 2.61}, "level_above_valence_band_eV": {"HSE06": 2.2, "DD-r²SCAN": 2.4, "HISS": 2.56, "r²SCAN": 1.85}, "distance_between_the_minima_u½Å": {"HSE06": 0.92, "DD-r²SCAN": 0.91, "HISS": 0.93, "r²SCAN": 0.87}, "longest_move_of_an_atom_Å": {"HSE06": 0.13, "DD-r²SCAN": 0.11, "HISS": 0.1, "r²SCAN": 0.12}, "part_of_each_relaxation_energy_from_ions_beyond_the_cell_eV": 0.09, "states": [{"charge": 1, "net_spin_μB": 1, "relaxation_energy_eV": {"HSE06": 0.44, "DD-r²SCAN": 0.45, "HISS": 0.49, "r²SCAN": 0.4}, "phonon_energy_meV": {"HSE06": 58, "DD-r²SCAN": 60, "HISS": 62, "r²SCAN": 58}, "Huang_Rhys_factor": {"HSE06": 6.8, "DD-r²SCAN": 6.8, "HISS": 7.2, "r²SCAN": 6.1}}, {"charge": 0, "net_spin_μB": 0, "structure_in_HSE06": "One S lies on a 4-fold site of Si, with 3 C at 1.80 Å.", "relaxation_energy_eV": {"HSE06": 0.43, "DD-r²SCAN": 0.43, "HISS": 0.48, "r²SCAN": 0.37}, "phonon_energy_meV": {"HSE06": 59, "DD-r²SCAN": 61, "HISS": 63, "r²SCAN": 58}, "Huang_Rhys_factor": {"HSE06": 6.4, "DD-r²SCAN": 6.4, "HISS": 6.9, "r²SCAN": 5.6}}], "electron_capture": {"reaction": "S_Si(+1) + e⁻ → S_Si(0)", "centre": "attractive", "energy_released_eV": {"HSE06": 0.94, "DD-r²SCAN": 1.1, "HISS": 1.12, "r²SCAN": 0.76}, "barrier_rests_on_an_extended_curve_in": "DD-r²SCAN and HISS", "Marcus's_barrier_eV": {"HSE06": 0.15, "DD-r²SCAN": 0.24, "HISS": 0.21, "r²SCAN": 0.09}, "emitted_light_eV": {"HSE06": 0.52, "DD-r²SCAN": 0.67, "HISS": 0.64, "r²SCAN": 0.39}, "its_width_at_0_K_eV": {"HSE06": 0.4, "DD-r²SCAN": 0.4, "HISS": 0.43}, "absorbed_light_that_frees_the_carrier_eV": {"HSE06": 1.38, "DD-r²SCAN": 1.55, "HISS": 1.61, "r²SCAN": 1.16}, "doubts_on_the_cross_section": "An attractive centre often captures much faster through its hydrogen-like states.", "direct_multiphonon_cross_section_at_300_K_cm²": {"HSE06": 3.1e-16, "DD-r²SCAN": 5.5e-17, "HISS": 1.2e-16, "r²SCAN": 7.7e-16}, "its_range_among_the_hybrids_in_decades": 0.8, "in_HSE06": {"coupling_eV_per_u½Å": 0.018, "coupling_taken_at": "S_Si(0)", "Sommerfeld_factor_at_300_K": 9.5, "coefficient_at_300_K_cm³_per_s": 6e-09, "cross_section_cm²": {"150 K": 4.7e-16, "450 K": 3e-16}, "its_activation_energy_near_300_K_eV": -0.01}}, "hole_capture": {"reaction": "S_Si(0) + h⁺ → S_Si(+1)", "centre": "neutral", "energy_released_eV": {"HSE06": 2.2, "DD-r²SCAN": 2.4, "HISS": 2.56, "r²SCAN": 1.85}, "Marcus's_barrier_eV": {"HSE06": 1.79, "DD-r²SCAN": 2.16, "HISS": 2.21, "r²SCAN": 1.37}, "emitted_light_eV": {"HSE06": 1.76, "DD-r²SCAN": 1.95, "HISS": 2.07, "r²SCAN": 1.44}, "its_width_at_0_K_eV": {"HSE06": 0.42, "DD-r²SCAN": 0.43, "HISS": 0.45, "r²SCAN": 0.4}, "absorbed_light_that_frees_the_carrier_eV": {"HSE06": 2.62, "DD-r²SCAN": 2.84, "HISS": 3.04, "r²SCAN": 2.22}, "doubts_on_the_cross_section": "In HSE06 the capture releases over three times its relaxation energy, where one vibration gives far too little, and other routes usually take over.", "direct_multiphonon_cross_section_at_300_K_cm²": {"HSE06": 1.3e-24, "DD-r²SCAN": "under 1e-24", "HISS": "under 1e-24", "r²SCAN": 2.7e-22}, "in_HSE06": {"coupling_eV_per_u½Å": 0.028, "coupling_taken_at": "S_Si(+1)", "Sommerfeld_factor_at_300_K": 1.0, "coefficient_at_300_K_cm³_per_s": 1.2e-17, "cross_section_cm²": {"150 K": "under 1e-24", "450 K": 5.2e-24}, "its_activation_energy_near_300_K_eV": 0.06}}, "agreement_between_methods": {"the_level_lies": {"in the gap's upper half": "HSE06, DD-r²SCAN, HISS and r²SCAN"}, "the_lower_barrier_on_the_curves_is": {"the electron's": "HSE06, DD-r²SCAN, HISS and r²SCAN"}, "the_electron's_capture_is": {"inverted": "HSE06, DD-r²SCAN, HISS and r²SCAN"}, "the_hole's_capture_is": {"inverted": "HSE06, DD-r²SCAN, HISS and r²SCAN"}, "range_of_λ_among_the_hybrids_as_percent_of_its_mean": 12}, "atoms_in_HSE06": {"orbital_that_takes_the_carrier": "By Löwdin's projections at x = 0.5 and one k-point, which can make like atoms differ, it has 49% on C4 (mostly p) and 15% on S1 (mostly p), and 6% on the half of the atoms that is furthest from the defect.", "bonds_and_near_distances_that_change_most_Å_from_+1_to_0": ["S1–C4 2.34 → 2.55", "Si3–C4 1.839 → 1.767", "C4–Si2 1.836 → 1.778", "Si1–C4 1.836 → 1.779", "Si3–C5 1.900 → 1.936", "C6–Si4 1.863 → 1.839", "C7–Si5 1.868 → 1.844"], "columns": "atom | place at x = 0, in Å from the defect's middle | move to x = 1, in Å | moments at x = 0 and 1, in μB | Bader charges likewise", "nearest_atoms": ["S1 | 0.00 0.00 0.00 | -0.07 0.03 0.03 | 0.18 0.00 | 0.32 0.26", "C1 | 0.08 1.68 -0.64 | -0.01 0.02 0.00 | 0.01 0.00 | -2.00 -2.03", "C2 | -1.42 -0.91 -0.64 | -0.04 0.00 0.00 | 0.01 0.00 | -2.00 -2.03", "C3 | 0.08 -0.04 1.80 | -0.02 0.01 0.03 | 0.01 0.00 | -2.00 -2.04", "C4 | 1.91 -1.10 -0.78 | 0.11 -0.06 -0.05 | 0.41 0.00 | -2.31 -2.72", "C5 | 0.16 -0.09 -3.19 | 0.01 -0.01 0.00 | 0.01 0.00 | -2.85 -2.85", "Si1 | 1.71 -2.78 -0.07 | 0.03 0.03 -0.03 | 0.04 0.00 | 2.88 2.89", "Si2 | 3.27 -0.09 -0.07 | 0.00 -0.03 -0.03 | 0.04 0.00 | 2.88 2.89", "Si3 | 1.73 -0.99 -2.61 | 0.03 -0.02 0.03 | 0.05 0.00 | 2.88 2.87", "C6 | 3.24 -3.66 -0.69 | 0.01 -0.03 0.01 | 0.02 0.00 | -2.85 -2.87", "C7 | 4.80 -0.97 -0.69 | 0.04 0.01 0.01 | 0.02 0.00 | -2.85 -2.86", "Si4 | 3.22 -5.42 -0.06 | 0.01 -0.01 0.00 | 0.01 0.00 | 2.87 2.88", "Si5 | 6.32 -0.07 -0.06 | 0.02 0.00 0.00 | 0.01 0.00 | 2.87 2.87"]}, "curves_in_HSE06": {"columns": "x | Q in u½Å | the cell's energy in eV above its own minimum, of S_Si(+1) | of S_Si(0). Brackets mark a point that the curve leaves out, as one charge's electrons are changing their state there or before it, and a dash one that wasn't obtained.", "points": ["-4.59 | -4.23 | 6.132 | –", "-1.36 | -1.26 | 0.552 | (1.509)", "-0.63 | -0.58 | 0.132 | 0.839", "0.00 | 0.00 | 0.000 | 0.338", "0.25 | 0.23 | 0.022 | 0.194", "0.50 | 0.46 | 0.087 | 0.088", "0.75 | 0.69 | 0.197 | 0.022", "1.00 | 0.92 | 0.352 | 0.000", "1.63 | 1.50 | 0.939 | 0.144", "2.28 | 2.11 | 1.837 | 0.601", "2.96 | 2.73 | 3.055 | 1.396", "3.68 | 3.39 | 4.647 | 2.591"]}, "host_crystal": {"primitive_cell_Å": ["3.0779 0.0000 0.0000", "-1.5390 2.6655 0.0000", "0.0000 0.0000 10.0772"], "supercell_matrix": [[0, 4, 0], [2, -1, -1], [-5, -2, 0]], "nearest_image_Å": 12.3, "means_over_directions_in_r²SCAN": {"optical_permittivity": 6.64, "static_permittivity": 10.0, "mean_longitudinal_optical_phonon_meV": 121}, "masses_of_one_band_and_valley_in_HSE06": {"electron": {"density_of_states": 0.35, "harmonic_mean": 0.34}, "hole": {"density_of_states": 1.6, "harmonic_mean": 0.68}}}, "notes_on_the_results": {"notes_with_values_in_HSE06_unless_they_name_another_method": ["The search for starts, in HSE06 or r²SCAN, met a state a little under its own lowest S_Si(+1), at this charge or another, in which the host had rearranged further or another defect had formed. That state wasn't taken as a start."]}, "run_times": ["HSE06 relaxation and search for lower electronic states in our DFT code, 3 runs (160 atoms): 24 to 26 s each on one H200.", "HSE06 in our DFT code: both charges' relaxations, the points of both curves, and the searches for lower electronic states (160 atoms): 151 s on one H200.", "HSE06 relaxation of the perfect supercell, and band edges in the primitive cell, in our DFT code (160 atoms): 12 s on one H200.", "HSE06 electron–phonon couplings with the band edges in our DFT code (160 atoms): 103 s on one H200.", "DD-r²SCAN in our DFT code: both charges' relaxations, the points of both curves, and the searches for lower electronic states (160 atoms): 218 s on one H200.", "DD-r²SCAN relaxation of the perfect supercell, and band edges in the primitive cell, in our DFT code (160 atoms): 15 s on one H100.", "HISS in our DFT code: both charges' relaxations, the points of both curves, and the searches for lower electronic states (160 atoms): 180 s on one H200.", "HISS relaxation of the perfect supercell, and band edges in the primitive cell, in our DFT code (160 atoms): 33 s on one H200.", "r²SCAN in our DFT code: both charges' relaxations, the points of both curves, and the searches for lower electronic states (160 atoms): 656 s on 32 vCPUs (AMD EPYC).", "r²SCAN relaxation of the perfect supercell, and band edges in the primitive cell, in our DFT code (160 atoms): 17 s on 32 vCPUs (AMD EPYC)."]}